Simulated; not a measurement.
{"formula": "Ba3Au3Zn8", "space_group": "Immm", "property": "optical response and colour of a metal", "method": {"name": "r²SCAN", "program": "dft", "known_error": "In our tests on 21 metals, its reflectance near 633 nm missed the measured one by 4 percentage points in the median, but by 19 to 28 in copper, TiN and AuAl₂, and in an earlier test by 38 in VN."}, "notes": ["The spectrum is that of independent particles, without local fields or spin–orbit coupling. The free electrons' damping isn't calculated, but taken as 0.1 eV. The transitions between bands are smeared by 0.1 eV, and their lifetimes, which would smooth peaks and dips, are left out.", "A reflectance is a flat surface's at normal incidence, and the colour is that of its mirror reflection in daylight. They and ε are means over polarisations. The film is free-standing and has that mean ε, and the sunlight is AM1.5G. The sphere is far smaller than the wavelength, and a value for a range is a mean over photon energy. The dip is the lowest clear local minimum from 390 to 750 nm, and its place is only rough.", "r²SCAN puts the filled d bands of Au too high, so any transitions from them begin too low, in a true metal by some tenths of an eV.", "The lowest plasmon is taken as the first energy at which ε₁ rises through zero with an ε₂ under 2, or under 5 if that zero is sharp. The strongest peak of energy loss can lie far higher. Over 8 eV ε₁ often grazes zero, so the plasmon can be many eV wide, and another zero could have counted. Its energy hasn't been tested against measurement."], "caution": "The crystal's structure or ground state is in some doubt; see the notes after the results.", "values": {"unscreened_plasma_energy_of_free_electrons_eV": 3.72, "least_unscreened_plasma_energy_over_polarisations_eV": 2.55, "polarisation_of_plasmon_and_onset": "along c", "lowest_plasmon_eV": 9.34, "interband_onset_eV": null, "reflectance_percent": {"450 nm": 50, "550 nm": 51, "633 nm": 57, "650 nm": 57}, "permittivity_at_633_nm": {"ε1": -5.2, "ε2": 14}, "dip_in_reflectance": {"wavelength_nm": 490, "reflectance_percent": 47}, "interband_ε2": {"0.5 eV": 86, "0.75 eV": 39, "1 eV": 23, "1.25 eV": 20, "1.5 eV": 17, "2 eV": 13, "3 eV": 9.9, "5 eV": 5.0}, "plasmonic_quality_−ε1/ε2_at_633_nm": 0.37, "colour_CIELAB": {"L*": 77, "a*": 4, "b*": 3, "C*": 5}, "sunlight_absorbed_by_an_opaque_piece_percent": 40, "daylight_through_a_10_nm_film_percent": 34, "width_of_hyperbolic_range_eV": 0.0, "absorption_of_a_small_sphere_in_water_um2_per_um3": {"400 to 700 nm": 21, "700 to 1350 nm": 6.7}, "mean_interband_ε2_from_800_to_2500_nm": 31}, "structure": {"cell": {"a": 4.47, "b": 11.552, "c": 12.749}, "sites": [["Ba", "2a", 0, 0, 0], ["Ba", "4i", 0, 0, 0.3201], ["Au", "2d", 0.5, 0, 0.5], ["Au", "4h", 0, 0.275, 0.5], ["Zn", "8l", 0, 0.2834, 0.102], ["Zn", "8l", 0, 0.2977, 0.2992]], "relaxed_in": "r²SCAN", "starting_structure": "a guess, made by putting other elements into a known structure and scaling its cell"}, "ground_state": {"method": "r²SCAN", "program": "dft", "energy_above_hull_meV_per_atom": 77, "magnetic_order": "none"}, "notes_on_the_results": {"notes": ["The free electrons' plasma energy is 3.72 eV (3.8 along a, 2.5 along b and 4.6 along c). The plasmon is given for light polarised along c, where the crystal conducts best. With the transitions between bands, the lowest plasmon lies at 9.34 eV, where that polarisation's ε₁ rises through zero and ε₂, with the free electrons' part, is 1.1.", "For light polarised along c, the ε₂ of the transitions between bands is already over 1 at 0.3 eV, the lowest energy that is looked at, so no onset is given. A clear window, in which it stays under 1 just above the plasmon, is looked for only where the plasmon lies under 5 eV.", "At 633 nm, by axis, ε is −3.4 + 19i along a, −2.2 + 10i along b and −9.9 + 13i along c. Depending on the polarisation, it reflects 57% along a, 48% along b and 66% along c, a contrast of 18 points.", "The absorption of a small sphere of it in water has no strong, clear peak between 0.5 and 5 eV, but rises to 99 μm² per μm³ by 5 eV. The sphere's plasmon needs ε₁ near −3.5 and a small ε₂.", "From 2.41 eV to 4.72 eV, ε₁ is negative for one polarisation and positive for another, and that is the widest of several such stretches. But to count as hyperbolic it has to be larger in size than ε₂ in both, and no such range is 0.05 eV wide. Within that stretch it comes nearest at 2.96 eV, where ε is −4.2 + 13i along a, 2.1 + 7.6i along b and −7.6 + 9.2i along c.", "The remaining notes are on the crystal's structure and ground state.", "The crystal's relaxation moved far from the starting structure."]}, "run_times": {"this_property": ["r²SCAN single point with independent-particle optics (14 atoms, 192 k-points, 200 bands, k·p interpolation between the k-points): 4.0 min on 4 vCPUs (Intel Xeon)."]}}